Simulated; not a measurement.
{"formula": "TlLuTe2", "space_group": "R-3m", "property": "electronic permittivity and Born charges", "method": {"name": "HSE06 perturbation theory, with the ions held, on the structure from r²SCAN+rVV10", "program": "dft", "known_error": "In our tests of HSE06 on 19 crystals without moments, the electronic permittivity was typically 2% from the measured one, and at worst 35% too low."}, "notes": ["The indices and the reflectance, at normal incidence, hold well below the gap and above the vibrations, and the polarisability is by Clausius and Mossotti's relation. A single permittivity is a mean over directions, and the single index and the reflectance follow from the mean electronic permittivity. The principal indices are listed lowest first, and the birefringence is their spread.", "Tensors have x along a and y in the plane of a and b, and a Born tensor is that of the atom at its site's listed position, with a row for each direction of the field.", "The structure's stability wasn't tested in HSE06.", "The values leave out spin–orbit coupling.", "The remaining notes are on the crystal's structure and ground state.", "Without spin–orbit coupling, a narrow gap in r²SCAN+rVV10 of a compound of Sb, Te, Hg or Tl can be too wide as well as too narrow.", "With spin–orbit coupling a gap in r²SCAN+rVV10 is usually too narrow, so it needn't be nearer the real one than the gap without."], "caution": "Some of these results are doubtful; see the notes after them.", "structure": {"cell": {"a": 4.336, "c": 24.289}, "sites": [["Tl", "3a", 0, 0, 0], ["Lu", "3b", 0, 0, 0.5], ["Te", "6c", 0, 0, 0.2369]], "relaxed_in": "r²SCAN+rVV10", "starting_structure": "a calculated one from the Materials Project"}, "values": {"electronic_permittivity": 8.71, "refractive_index": 2.95, "principal_refractive_indices": [2.905, 2.905, 3.041], "birefringence": 0.136, "reflectance_below_the_gap": 0.244, "electronic_polarisability_Å3_per_formula_unit": 22.7, "electronic_permittivity_tensor": [[8.44, 0, 0], [0, 8.44, 0], [0, 0, 9.25]], "born_charges_e": [{"site": "Tl", "mean": 2.26, "tensor": [[1.76, 0, 0], [0, 1.76, 0], [0, 0, 3.27]]}, {"site": "Lu", "mean": 3.6, "tensor": [[4.1, 0, 0], [0, 4.1, 0], [0, 0, 2.61]]}, {"site": "Te", "mean": -2.93, "tensor": [[-2.93, 0, 0], [0, -2.93, 0], [0, 0, -2.94]]}]}, "ground_state": {"method": "r²SCAN+rVV10", "program": "dft", "energy_above_hull_meV_per_atom": 0, "magnetic_order": "none"}, "notes_on_the_results": {"notes": ["Where the gap without exact exchange is narrow or closed, as it is here, HSE06's electronic permittivity can be far off."]}, "run_times": {"this_property": ["HSE06 single point (4 atoms, 32 k-points): 7 s on 16 vCPUs (AMD EPYC).", "HSE06 DFPT permittivity and Born charges with their ground state (4 atoms, 32 k-points, 256-point k-mesh for the field's response in a reduced basis, 864-point k-mesh for the sum of the electric susceptibility, 3×3×3 k-mesh for the exact exchange in that response): 6.3 min on 32 vCPUs (AMD EPYC).", "Together these used 3.4 vCPU-hours."]}}